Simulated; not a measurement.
{"formula": "Zn2(BO3)Br", "space_group": "R-3c", "property": "Bader charges", "method": {"name": "r²SCAN, with Bader's analysis of the density", "program": "our DFT code", "known_error": "In our tests on over 100 crystals, our DFT code's and VASP's mean charges of an element differed by 0.01 e in the median, and by about 0.3 e at most, in perchlorates, where our DFT code's match a calculation with all the electrons."}, "notes": ["A Bader charge is not an oxidation state: in a salt it's usually smaller, and in an alloy it also counts how the atoms share the space.", "Our own script averages the atoms' charges, and gives any maximum of the density on a bond between two like atoms of a non-metal or metalloid to those atoms.", "The remaining notes are on the crystal's structure and ground state.", "The gap in r²SCAN is typically 20 to 30% too narrow, by our tests."], "structure": {"cell": {"a": 4.979, "c": 36.969}, "sites": [["Zn", "12c", 0, 0, 0.0654], ["B", "6a", 0, 0, 0.25], ["O", "18e", 0.2758, 0, 0.25], ["Br", "6b", 0, 0, 0]], "relaxed_in": "r²SCAN", "starting_structure": "a calculated one, made by putting other elements into a structure from the Materials Project or the Crystallography Open Database and relaxing it with the learned potential PET-OMat"}, "values": {"mean_charges_e": {"Zn": 1.32, "B": 2.42, "O": -1.48, "Br": -0.61}, "mean_basin_volumes_Å3": {"Zn": 11.6, "B": 1.7, "O": 16.6, "Br": 43.0}}, "ground_state": {"method": "r²SCAN", "program": "our DFT code", "energy_above_hull_meV_per_atom": 23, "magnetic_order": "none"}, "notes_on_the_results": {"notes": ["The basins leave out 11% of the cell, where the density is under 0.001 electrons per bohr³."]}, "run_times": {"this_property": ["Our DFT code, r²SCAN single point with Bader charges (14 atoms, 169 k-points): 38 s on 4 vCPUs (Intel Xeon)."]}}